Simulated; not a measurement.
{"formula": "Sr2CaWO6", "space_group": "I4/m", "property": "effective masses", "method": {"name": "r²SCAN without spin–orbit coupling or phonons, as the bare bands' conductivity masses, averaged over each edge's carriers at 300 K", "program": "The DFT code and BoltzTraP2 26.3.1", "known_error": "We have no test on bands as narrow as its holes', whose masses depend strongly on the functional, and whose real carriers often hop as small polarons, while in our tests the electrons' masses of 12 semiconductors were 8% off HSE06's."}, "notes": ["A carrier's mass is the harmonic mean over directions.", "The distance to the next band is the least at one k-point, among the states within 0.1 eV of the edge.", "Coordinates of k are in the reciprocal axes of the conventional cell.", "The remaining notes are on the crystal's structure and ground state.", "A real form can lie above another if it is made at high pressure or temperature. DFT can also misrank two forms, as r²SCAN puts rutile above anatase, and hcp Co above bcc.", "In a wide-gap oxide of Ti, V, Nb, Ta, Mo or W, the gap in r²SCAN is typically 0 to 15% below the measured edge of absorption, by our tests."], "structure": {"cell": {"a": 5.754, "c": 8.355}, "sites": [["Sr", "4d", 0, 0.5, 0.25], ["Ca", "2a", 0, 0, 0], ["W", "2b", 0, 0, 0.5], ["O", "4e", 0, 0, 0.2694], ["O", "8h", 0.2091, 0.3366, 0]], "relaxed_in": "r²SCAN", "starting_structure": "a calculated one from the Materials Project"}, "values": {"electron_mass_mₑ": 1.1, "electron_masses_by_direction_mₑ": {"in the ab plane": 1.4, "along c": 0.69}, "electron_density_of_states_mass_mₑ": 2.1, "effective_density_of_conduction_states_at_300_K_per_cm3": 7.9e+19, "conduction_bottom_at": "zone-boundary point k = (0.5, 0.5, 0)", "distance_to_the_next_conduction_band_eV": 0.62, "hole_mass_mₑ": 4.7, "hole_masses_by_direction_mₑ": {"in the ab plane": 3.5, "along c": 16}, "hole_density_of_states_mass_mₑ": 16, "effective_density_of_valence_states_at_300_K_per_cm3": 1.6e+21, "valence_top_at": "near k = (0.1, 0.43, 0.33)", "distance_to_the_next_valence_band_eV": 0.0}, "ground_state": {"method": "r²SCAN", "program": "dft", "energy_above_hull_meV_per_atom": 17, "magnetic_order": "none"}, "notes_on_the_results": {"notes": ["The remaining notes are on the crystal's structure and ground state.", "The crystal lies 17 meV per atom above another structure of this formula, a measured one (COD 2104688) in space group P2_1/c."]}, "run_times": {"this_property": ["r²SCAN single point with band energies, 2 runs (10 atoms, 4×4×4 k-mesh): 6 s (bands at 1 k-point) and 7 s (bands at 52 k-points) on 4 vCPUs (AMD EPYC).", "r²SCAN single point with band energies, 4 runs (10 atoms, 4×4×4 k-mesh): from 6 s to 11 s (both of those: bands at 320 k-points) on 16 vCPUs (AMD EPYC), summing to 35 s.", "BoltzTraP2, band interpolation and Boltzmann transport (10 atoms, 8 bands, 553 irreducible k-points): 10 s on 4 vCPUs (AMD EPYC).", "Together these used 11 vCPU-minutes."]}}